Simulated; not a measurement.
{"formula": "Pd6Cu2Au", "space_group": "Fmmm", "property": "Mössbauer parameters", "of": {"nucleus": "197Au"}, "method": {"name": "r²SCAN", "program": "dft", "known_error": "Those of linear gold(I) were 11 to 38% too small, and those of square-planar gold(III) up to 1.9 mm/s off, most of all where the measured one is near zero."}, "notes": ["Spin–orbit coupling is left out, which can move the gradients at and beside Au. In our tests it moved some heavy elements' by next to nothing, and Bi's in Bi₂Se₃ by over half."], "values": {"sites": {"Au": {"isomer_shift_mm_per_s": null, "quadrupole_splitting_mm_per_s": 0.53, "Vzz_1e21_V_per_m2": 4.58, "asymmetry": 0.78, "Vzz_axis": "along a"}}}, "structure": {"cell": {"a": 3.854, "b": 11.616, "c": 11.671}, "sites": [["Pd", "8h", 0, 0.3332, 0], ["Pd", "16m", 0, 0.162, 0.1698], ["Cu", "8i", 0, 0, 0.3307], ["Au", "4a", 0, 0, 0]], "relaxed_in": "r²SCAN", "starting_structure": "a calculated one from the Alexandria database"}, "ground_state": {"method": "r²SCAN", "program": "dft", "energy_above_hull_meV_per_atom": 14, "magnetic_order": "none"}, "notes_on_the_results": {"notes": ["The parameters are for atoms at rest. Velocities are for the γ ray of 77.3 keV. The splitting has the sign of eQVzz, for the ground level's tabulated quadrupole moment Q of +547 mb (Stone, IAEA, INDC(NDS)-0833, 2021).", "At Au the isomer shift comes out as +1.77 mm/s.", "By Löwdin's projections in the DFT code, Au's d orbitals hold 9.70 electrons, and dxy + dx²−y² − (dxz + dyz)/2 − dz² is −0.01, with z along the axis of Vzz. These counts move charge from anions to cations, so they compare only between sites with like neighbours, and to about 0.03 electron. A positive imbalance makes Vzz more positive, but uneven p orbitals, which aren't counted, often outweigh it.", "The isomer shift is against a source in Pt, from the density at the nucleus by a straight line that is fitted to the measured shifts of 12 sites. It misses those by nearly a fifth of their range, so the shift isn't given as a value."]}, "run_times": {"this_property": ["r²SCAN single point with electric field gradients (9 atoms, 3,000 k-points): 2.3 min on 4 vCPUs (Intel Xeon).", "r²SCAN single point with electric field gradients on a coarser k-mesh as a check (9 atoms, 1,536 k-points): 66 s on 4 vCPUs (Intel Xeon).", "r²SCAN single point (9 atoms, 648 k-points): 53 s on 4 vCPUs (AMD EPYC).", "Together these used 17 vCPU-minutes."]}}